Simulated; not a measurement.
{"formula": "V5Mo4Au", "space_group": "P4/mmm", "property": "Mössbauer parameters", "of": {"nucleus": "197Au"}, "method": {"name": "r²SCAN", "program": "dft", "known_error": "Those of linear gold(I) were 11 to 38% too small, and those of square-planar gold(III) up to 1.9 mm/s off, most of all where the measured one is near zero. These runs use the DFT code's usual PAW data, as the ground state did."}, "notes": ["The hyperfine field rests on the calculated magnetic order, leaves out its orbital and dipolar parts, which can be as large, and isn't given as a value. It has hardly been tested at this nucleus, and may be several times off.", "Spin–orbit coupling is left out, which can move the gradients at and beside Au. In our tests it moved some heavy elements' by next to nothing, and Bi's in Bi₂Se₃ by over half.", "The gradients are those of the magnetic state, whose order, uneven filling of the orbitals or slight distortion can give a site a gradient or an asymmetry that the structure's symmetry forbids.", "The line was fitted to shifts from −1.47 to +2.45 mm/s, so one outside that range may be further off.", "The remaining notes are on the crystal's structure and ground state.", "r²SCAN can give a metal moments that are too large, or that the real one lacks, and can choose the wrong order."], "caution": "The crystal's structure or ground state is in some doubt; see the notes after the results.", "values": {"sites": {"Au": {"isomer_shift_mm_per_s": null, "quadrupole_splitting_mm_per_s": -1.87, "Vzz_1e21_V_per_m2": -17.6, "asymmetry": 0, "Vzz_axis": "along c (towards a neighbouring Mo)", "contact_hyperfine_field_T": null}}}, "structure": {"cell": {"a": 3.09, "c": 15.328}, "sites": [["V", "1a", 0, 0, 0], ["V", "2g", 0, 0, 0.1978], ["V", "2g", 0, 0, 0.3889], ["Mo", "2h", 0.5, 0.5, 0.099], ["Mo", "2h", 0.5, 0.5, 0.2978], ["Au", "1d", 0.5, 0.5, 0.5]], "relaxed_in": "r²SCAN", "starting_structure": "a calculated one from the Alexandria database"}, "ground_state": {"method": "r²SCAN", "program": "dft", "energy_above_hull_meV_per_atom": 34, "magnetic_order": "ferromagnetic", "kind_of_order_is_decided_in_this_method": false}, "notes_on_the_results": {"notes": ["The parameters are for atoms at rest. Velocities are for the γ ray of 77.3 keV. The splitting has the sign of eQVzz, for the ground level's tabulated quadrupole moment Q of +547 mb (Stone, IAEA, INDC(NDS)-0833, 2021).", "At Au the isomer shift comes out as +4.72 mm/s.", "At Au the calculation gives a contact hyperfine field of −84.3 T, counted as positive along the crystal's net spin moment.", "By Löwdin's projections in the DFT code, Au's d orbitals hold 9.57 electrons, and dxy + dx²−y² − (dxz + dyz)/2 − dz² is +0.06, with z along the axis of Vzz. These counts move charge from anions to cations, so they compare only between sites with like neighbours, and to about 0.03 electron. A positive imbalance makes Vzz more positive, but uneven p orbitals, which aren't counted, often outweigh it.", "The isomer shift is against a source in Pt, from the density at the nucleus by a straight line that is fitted to the measured shifts of 12 sites. It misses those by nearly a fifth of their range, so the shift isn't given as a value.", "The remaining notes are on the crystal's structure and ground state.", "The magnetic order is undecided, since the lowest states are too close to rank with confidence."]}, "run_times": {"this_property": ["r²SCAN single point with electric field gradients (10 atoms, 2,704 k-points, spin-polarised): 40 s on 16 vCPUs (Intel Xeon).", "r²SCAN single point with electric field gradients on a coarser k-mesh as a check (10 atoms, 1,350 k-points, spin-polarised): 2.5 min on 4 vCPUs (Intel Xeon).", "r²SCAN single point (10 atoms, 576 k-points, spin-polarised): 81 s on 4 vCPUs (AMD EPYC).", "Together these used 26 vCPU-minutes."]}}